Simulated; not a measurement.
{"fragment": "CH2N", "formula": "CH2N", "face": "RuAl(110)", "about": "Part of a network of reactions for the thermal atomic layer deposition of RuAl on itself. The slab was cut from the crystal at rev-vdW-DF2's lattice (a = 2.993 Å), and is 6.3 Å thick, with its lowest 50% of atoms held and Al and Ru outermost. In rev-vdW-DF2 its surface energy is 42% above that of the lowest face that was tried, (100), at chemical potentials midway between those of the film's equilibria with its two neighbouring solids. In rev-vdW-DF2's tests of this slab with Cl, CO and an adatom, a finer k-mesh than the energies' moved an energy of adsorption by up to 0.007 eV (0.4%), a wider cell (where the site was the same) by 0.01 eV (0.6%), and more held layers by 0.05 eV (2.7%), where the percentages are of those energies' mean size. The clean slab has no moment in rev-vdW-DF2, but r²SCAN+rVV10 has a magnetic state that is 1 meV an atom lower, which isn't used.", "method": "Plane-wave PAW DFT. rev-vdW-DF2 made the structures and vibrations, from starts that learned potentials proposed, and r²SCAN+rVV10, optB88-vdW and RPBE are single points on those structures. optB88-vdW is close kin to rev-vdW-DF2, so their agreement shows little, and RPBE has no dispersion, so it binds large fragments too weakly. A star marks what is adsorbed. Each fragment is alone in its cell on a clean face, where a film that grows is crowded and rough. Energies are electronic, with no zero-point energy unless they say so. The slab is Al32Ru32, with its lowest 32 atoms held, in a cell of 1.01 nm² by 22.5 Å, with a dipole correction. Its k-mesh is 2×2 shifted for structures and 3×3 for energies, which are extrapolated from a Gaussian smearing of 0.2 eV. Each energy had a search for lower electronic states. rev-vdW-DF2's also tested for a magnet, and the other methods have spin only where it found one. Free molecules and solids were relaxed in rev-vdW-DF2 too, in cells and meshes of their own, and each method has one cutoff for them and the slab. Atoms count as bonded within 1.22 times the sum of their covalent radii plus 0.1 Å, and hollows of different stacking aren't told apart. Wavenumbers are with the slab held still, so by the reduced mass the stretch of a bond to one of its atoms is too low, by up to about half where that atom is much the lighter.", "search": "The learned potential PET-MAD relaxed 40 starts, which were made by docking it at random sites. It then tried 16 changes to the lowest. Another learned potential relaxed 96 more starts. DFT relaxed 2 of the proposed structures.", "known_errors": ["Against 9 binding energies of H, O and small molecules on Ru, Rh and Ir, derived from measurements, the mean absolute error was 0.33 eV (29% of the mean size) in rev-vdW-DF2, 0.49 (43%) in r²SCAN+rVV10, 0.33 (29%) in optB88-vdW and 0.29 (25%) in RPBE. In rev-vdW-DF2, all of them were too strong. RPBE's error is mostly that of NH₃ and two alkanes, which it binds too weakly or not at all. In rev-vdW-DF2, 7 differences between them of over 0.2 eV (0.61 on average) were 25% off, and 100% had the right sign. So rev-vdW-DF2 missed our pass mark (0.2 eV and 25%, with differences under 50% off and 85% right in sign). Trends between faces are barely tested. No measured case had a halogen, a precursor or a large ligand, or was on Mo or a compound.", "A random 75 early fragments were searched again, about three times as hard and from another seed. In rev-vdW-DF2 that found a state over 0.1 eV lower (3% of a mean formation energy) in 6 of them, by at most 0.8 eV. The larger ones among them had had about 50 to 65 starts on PET-MAD, where later ones have 112."], "formation_energy_eV": {"reaction": "CH4(g) + NH3(g) → CH2N* + 2.5 H2(g)", "rev-vdW-DF2": 0.55, "r²SCAN+rVV10": 0.67, "optB88-vdW": 0.53, "RPBE": 1.42, "range": "0.89 eV, 112% of their mean size (0.14 eV without RPBE)", "signs": "agree"}, "in_rev-vdW-DF2": {"bonded": "C to 1 Ru; N to 1 Al and 2 Ru", "bonds_to_the_slab_Å": {"C1–Ru(s)": [2.2], "N4–Al(s)": [1.88], "N4–Ru(s)": [2.04, 2.1]}, "own_bonds_Å": {"C1–H2": 1.1, "C1–H3": 1.09, "C1–N4": 1.37}, "bader_charge_e": -0.98, "bader_charges_e": {"C1": 0.33, "H2": 0.04, "H3": 0.03, "N4": -1.38}, "work_function_eV": {"clean": 4.91, "with_it": 4.74}, "d_band_centre_of_the_bonded_atoms_when_clean_eV": -0.83, "largest_move_of_a_slab_atom_Å": 0.18, "wavenumbers_cm-1": "176 268 401 426 441 661 887 1101 1236 1445 2979 3063", "poses_and_their_eV_above_it_on_the_structures_mesh": [["C to 1 Ru; N to 1 Al and 2 Ru", 0.0], ["C to 1 Ru; N to 2 Al and 1 Ru", 0.41]], "structure_Å": "C1 0.00 0.00 2.09; H2 -0.16 0.90 2.70; H3 0.57 -0.80 2.57; N4 -0.96 -0.34 1.18; Ru(s) 0.63 0.39 0.02; Al(s) -2.15 0.57 0.04; Ru(s) -1.10 -2.02 0.04"}, "run_times": ["a search for a fragment's poses with the learned potential PET-MAD (68 atoms): 115 s on 16 vCPUs (AMD EPYC).", "relaxations with a learned potential, and not DFT (68 atoms): 14 s on one shared H100.", "rev-vdW-DF2 relaxation of a slab, 3 runs (64 to 68 atoms): 22 to 115 s each on 16 vCPUs (AMD EPYC, Intel Xeon).", "rev-vdW-DF2 single point on a slab, with a search for lower electronic states, 3 runs (64 to 68 atoms): 40 to 566 s each on 16 vCPUs (AMD EPYC, Intel Xeon).", "r²SCAN+rVV10 single point on a slab, with a search for lower electronic states, 2 runs (64 to 68 atoms): 60 to 131 s each on 16 vCPUs (AMD EPYC).", "optB88-vdW single point on a slab, with a search for lower electronic states, 2 runs (64 to 68 atoms): 61 to 68 s each on 16 vCPUs (Intel Xeon).", "RPBE single point on a slab, with a search for lower electronic states, 2 runs (64 to 68 atoms): 22 to 45 s each on 16 vCPUs (Intel Xeon).", "rev-vdW-DF2 force constants of an adsorbate by finite differences in the DFT code (68 atoms): 463 s on 16 vCPUs (Intel Xeon)."]}